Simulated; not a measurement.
{"formula": "Y3Sc2Mg", "space_group": "P4/mmm", "property": "magnetic ground state among collinear orders", "method": {"name": "r²SCAN", "program": "dft", "known_error": "On metals with no moment on V to Ni or in an f shell in our tests, it told rightly whether a magnet has a net moment or is an antiferromagnet in 4 of 7, gave moments to 7 of 18 that have no magnetic order, and made weak magnets' moments several times too large. Its competing phases and elements may have used any of our builds. Put on one zero, their energies agreed within 0.13 meV per atom in nine of ten, but about one magnetic run in fifty ended in another state."}, "notes": ["The moments are spins alone, and a site's is that within a sphere whose radius is about 0.4 of its atom's shortest bond.", "A label such as Y1 counts that element's sites, in the structure's order.", "r²SCAN can give a metal moments that are too large, or that the real one lacks, and can choose the wrong order."], "caution": "Some of these results are doubtful; see the notes after them.", "structure": {"cell": {"a": 3.662, "c": 12.854}, "sites": [["Y", "1a", 0, 0, 0], ["Y", "2g", 0, 0, 0.3357], ["Sc", "2h", 0.5, 0.5, 0.1706], ["Mg", "1d", 0.5, 0.5, 0.5]], "relaxed_in": "r²SCAN", "starting_structure": "a calculated one from the Alexandria database"}, "values": {"magnetic_order": "ferrimagnetic", "kind_of_order_is_decided_in_this_method": false, "net_moment_μB_per_formula_unit": 0.09, "magnetisation_T": 0.006, "site_moments_μB": {"Y1": -0.47, "Y2": 0.25, "Sc": 0.03, "Mg": -0.03}, "spin_polarisation_at_fermi_level_percent": -23, "list_of_orders": [{"order": "the ground state's order (spins opposed in none of the Y2–Y2 pairs at 4.22 Å and all of the Y1–Y2 pairs at 4.32 Å)", "energy_meV_per_magnetic_atom": 0}, {"order": "parallel spins (0.3 μB on only 1/3 of the Y and 0.5 μB on only half of the Sc)", "energy_meV_per_magnetic_atom": 9.0}, {"order": "spins opposed in all of the Y2–Y2 pairs at 4.22 Å and all of the Y1–Y2 pairs at 4.32 Å", "energy_meV_per_magnetic_atom": 9.9}]}, "ground_state": {"method": "r²SCAN", "program": "dft", "energy_above_hull_meV_per_atom": 54}, "notes_on_the_results": {"notes": ["By their coarse meshes of k-points, the list's energies can be several meV off.", "The polarisation is averaged over about 0.1 eV, and is negative since it favours the minority spin.", "The magnetic order is undecided, since the lowest states are too close to rank with confidence. One of them has a net moment of 1.4 μB per formula unit, and the values are for another. Spins are parallel out to 4.22 Å, and opposed in all of the Y1–Y2 pairs at 4.32 Å and in none of the Y1–Y1 pairs at 5.18 Å.", "This is the lowest state found from 14 collinear starts. The list's distances and energies, per Y, are from rougher runs with fewer k-points, on the structure relaxed from parallel spins. With the two compared states relaxed and with the full k-points, this state lies within 0.1 meV per Y of parallel spins. The list leaves out the state without moments, which lies at +43."]}}